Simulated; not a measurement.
{"formula": "Cu2ZnSnSe4", "space_group": "I-42m", "property": "the optical frequencies, with the atoms that move in each", "method": {"name": "lattice dynamics at Γ, starting from the crystal as relaxed in BEEF-vdW", "program": "VASP 6.6.1", "run_in": "BEEF-vdW", "as_run": ["VASP calculated the vibrations at Γ from displacements in BEEF-vdW, for the relaxed crystal."], "in_general": "The harmonic frequencies at the zone centre of the primitive cell are calculated in the ground state's own method and magnetic order, for a metal or an insulator. They leave out the longitudinal shift, anharmonicity and the rest of the zone, so they can't show that a crystal is stable. Against 15 or more crystals' measurements, r²SCAN's and HSE06's highest frequency was typically 2 or 3% off, more if soft. Our DFT code gives the force constants, or VASP the forces on displaced atoms, from which our own scripts take them. The scripts impose the crystal's symmetry and the acoustic sum rule, and find the modes."}, "notes": ["VASP calculated the vibrations at Γ from displacements in BEEF-vdW, for the relaxed crystal."], "values": {"lowest_optical_vibration_at_Γ_in_cm⁻¹": 54, "highest_vibration_at_Γ_without_the_longitudinal_shift_in_cm⁻¹": 210}, "structure": {"cell": {"a": 5.812, "c": 11.658}, "sites": [["Cu", "4d", 0, 0.5, 0.25], ["Zn", "2a", 0, 0, 0], ["Sn", "2b", 0, 0, 0.5], ["Se", "8i", 0.2415, 0.2415, 0.1339]], "relaxed_in": "BEEF-vdW", "starting_structure": "a calculated one from the Materials Project"}, "notes_on_the_results": {"notes": ["Optical vibrations at Γ in cm⁻¹, each with the element that has the largest share of its kinetic energy: 54 (×2, 37% Cu), 55 (77% Cu), 73 (35% Zn), 79 (×2, 38% Cu), 130 (79% Cu), 136 (×2, 57% Cu), 157 (100% Se), 158 (100% Se), 160 (×2, 51% Se), 169 (100% Se), 173 (×2, 65% Se), 182 (77% Se), 197 (55% Se), 198 (×2, 58% Se), 210 (50% Se).", "Each element's frequency in cm⁻¹, if one of its atoms moved in every primitive cell, all in step, with the other atoms held, as a root mean square over sites and directions: Cu 113, Zn 135, Sn 142 and Se 151. The root mean square of all the frequencies at Γ, with the three acoustic ones as zero, is 139 cm⁻¹."], "on_the_method": {"caveats": ["This is the stannite ordering. Neutron studies find the kesterite ordering, with Cu and Zn partly mixed."]}}, "run_times": {"this_calculation": ["VASP, BEEF-vdW forces in one displaced cell for Γ phonons, 10 runs (8 atoms, 432 k-points): 2.5 to 10 min each on 16 vCPUs, summing to 55 min."]}}